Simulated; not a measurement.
{"material": "amorphous Hf₁O₁.₇₁N₀.₁₉ on monolayer MoS₂", "family": "amorphous insulators on monolayer channels", "design": {"channel": "MoS2", "host": "Hf", "guest": null, "share": 0.3, "nitrogen": 0.1}, "what": "one periodic stack of amorphous Hf₁O₁.₇₁N₀.₁₉ and monolayer MoS₂, with two interfaces", "formula": "Hf38Mo12H8N8O68S24", "method": "A stack is periodic, with one perfect trigonal prismatic sheet of 12 formula units between the two faces of a film of the insulator. The film was melted and quenched alone by the learned potential PET-MAD, with every mass set to 25 u, and four hydrogens on each face, which extra anions balance (two H₂O in an oxide). Restraints kept it within 21 Å, the anions apart, and each hydrogen on an anion near its face. That potential, with D3's dispersion, laid the sheet on the film and set the stack's height. Then r²SCAN+rVV10 relaxed its atoms for up to about eight steps at Γ, and r²SCAN at one other k-point lined up the sheet and the film's middle by the potentials at their atoms. The insulator's edges are medians over 6 cells of the glass alone, which PET-MAD quenched and r²SCAN relaxed. They are from PBE0 with 1/ε∞ of exact exchange, in one snapshot of PET-MAD's zero-point and 300 K vibrations. The sheet is cut from the 2H crystal, as r²SCAN+rVV10 relaxes that. Its edges are the free sheet's in HSE06, each moved as spin–orbit coupling moves r²SCAN's. The code is our DFT code, but for the crystal, the spin–orbit shifts and the glass's ε∞, which are VASP's.", "check_against_measurements": {"summary": "This method failed its check, against 20 barriers for holes by photoemission on MoS₂ and WS₂ of one or more layers. A change of insulator was 1.31 eV off (root mean square), where 0.5 was allowed and predicting no change gives 1.28. The values were 1.0 eV off, and the worst, one each of TiO₂ and ZnO, 2.5 eV. Three changes of channel on silica were 0.95 eV off, against 0.57. Six conduction edges by internal photoemission were from 0.4 eV too low to 1.4 eV too high. These figures are from before hydrogen was tethered to the anions in the melt. The channel's gap, which the barrier for electrons subtracts, is unchecked, as are the density, the permittivity and the bonds.", "properties": {}}, "caveats": ["The barriers rest on the dipoles of the film's faces, which the potential and the assumed amount of hydrogen set, and the standard errors leave that out. The potential feels no long-range field, and nothing keeps a film unpolarised. So a stack's barriers are for the film's middle, between faces whose own can differ by 2 eV. An insulator that is grown on a sheet may meet it quite differently, and its screening of the sheet's gap isn't included.", "A stack has a gap if r²SCAN gives it over 0.3 eV at its one k-point. The others are averaged in, and the mean is unsound if they are the majority.", "By our own rule, a cell is partly crystallised if its cations' strongest Bragg peak is over half a perfect crystal's. Glassy ones have 0.15 to 0.4 of it, and some lie between.", "The hybrid's gaps of these glasses can miss those of real films by about 2 eV either way. Silica's is 9.9 eV against a measured 8.9 (Afanas'ev and Stesmans, 2000).", "The quick quench leaves defects in some films, such as molecules of water, or silicon with under four anions."], "against_photoemission": "This very pair wasn't compared. In the check's HfO₂ on multilayer MoS₂, the barrier for holes is 0.19 eV above the median of 2 series of measurements (whose values span 0.2 eV). Nitrogen moves the valence edge, and this design may miss by another amount.", "this_stack": {"electron_barrier_ev": 1.912, "hole_barrier_ev": 1.296, "r2scan_gap_at_one_k_point_ev": 1.972}, "mean_of_all_stacks": {"electron_barrier_ev": 2.334, "hole_barrier_ev": 0.873, "percent_with_a_gap": 100.0}, "partly_crystallised": false, "strongest_bragg_peak_of_the_cations": 0.271, "closest_pair_across_without_hydrogen": {"atoms": "S–O", "angstrom": 2.98}, "hydrogens_on_no_anion": 0, "oxygens_with_two_or_more_hydrogens": 1, "quench_ps": 13.8, "structure_from_learned_potential": {"lattice_angstrom": [[11.0, 0.0, 0.0], [-5.5, 9.526, 0.0], [0.0, 0.0, 22.821]], "sites_fractional": [["Mo", 0.1443, 0.6511, 0.0605], ["S", 0.8132, 0.3194, 0.9921], ["S", 0.8107, 0.3191, 0.1283], ["Mo", 0.3117, 0.9849, 0.0603], ["S", 0.977, 0.6517, 0.9935], ["S", 0.9775, 0.6513, 0.1288], ["Mo", 0.1442, 0.152, 0.062], ["S", 0.814, 0.8218, 0.9921], ["S", 0.8102, 0.818, 0.1283], ["Mo", 0.3103, 0.4854, 0.0601], ["S", 0.9797, 0.1536, 0.9933], ["S", 0.9775, 0.153, 0.1297], ["Mo", 0.4787, 0.8191, 0.059], ["S", 0.1439, 0.4852, 0.9923], ["S", 0.1458, 0.4866, 0.1291], ["Mo", 0.476, 0.3181, 0.0601], ["S", 0.1458, 0.9862, 0.9935], ["S", 0.1455, 0.9847, 0.1293], ["Mo", 0.645, 0.6533, 0.0585], ["S", 0.3068, 0.3164, 0.9936], ["S", 0.3119, 0.3207, 0.1291], ["Mo", 0.8124, 0.9866, 0.0609], ["S", 0.477, 0.651, 0.9905], ["S", 0.4797, 0.6539, 0.1264], ["Mo", 0.645, 0.1526, 0.0596], ["S", 0.3104, 0.8178, 0.9919], ["S", 0.3125, 0.8184, 0.128], ["Mo", 0.8111, 0.4851, 0.0599], ["S", 0.4773, 0.1522, 0.9918], ["S", 0.478, 0.1516, 0.1279], ["Mo", 0.9784, 0.8187, 0.0609], ["S", 0.6423, 0.4836, 0.9911], ["S", 0.6449, 0.4883, 0.1266], ["Mo", 0.9792, 0.3198, 0.061], ["S", 0.6476, 0.9867, 0.992], ["S", 0.6434, 0.9862, 0.1277], ["O", 0.8075, 0.8158, 0.7821], ["O", 0.5194, 0.5768, 0.789], ["Hf", 0.7334, 0.6264, 0.3938], ["O", 0.8341, 0.3722, 0.2858], ["O", 0.7179, 0.9957, 0.3795], ["Hf", 0.3943, 0.6564, 0.7501], ["O", 0.7287, 0.7709, 0.3467], ["Hf", 0.383, 0.0592, 0.7461], ["O", 0.0842, 0.9466, 0.4217], ["O", 0.8269, 0.7996, 0.4519], ["Hf", 0.5649, 0.355, 0.5795], ["O", 0.14, 0.5356, 0.7576], ["Hf", 0.9818, 0.5234, 0.3497], ["O", 0.9147, 0.8722, 0.5714], ["O", 0.3698, 0.6846, 0.8344], ["Hf", 0.3333, 0.9268, 0.3481], ["O", 0.0774, 0.2033, 0.53], ["O", 0.2805, 0.4304, 0.4587], ["Hf", 0.2741, 0.5265, 0.3218], ["O", 0.2975, 0.437, 0.7229], ["Hf", 0.1679, 0.1036, 0.4811], ["O", 0.6599, 0.4359, 0.6685], ["O", 0.6913, 0.6011, 0.5697], ["O", 0.2988, 0.6735, 0.67], ["O", 0.1191, 0.8123, 0.6352], ["Hf", 0.7204, 0.7955, 0.6997], ["O", 0.0381, 0.1542, 0.4196], ["O", 0.5007, 0.9902, 0.8732], ["Hf", 0.8871, 0.6527, 0.6019], ["Hf", 0.7112, 0.7712, 0.5237], ["Hf", 0.453, 0.7075, 0.6136], ["N", 0.9551, 0.5394, 0.6562], ["Hf", 0.1359, 0.6893, 0.7074], ["N", 0.0354, 0.996, 0.8629], ["O", 0.4504, 0.9852, 0.4196], ["Hf", 0.3653, 0.6463, 0.4632], ["O", 0.7885, 0.6389, 0.8734], ["O", 0.6453, 0.429, 0.7819], ["Hf", 0.8088, 0.4557, 0.7265], ["Hf", 0.9611, 0.7733, 0.8327], ["Hf", 0.917, 0.3628, 0.6126], ["O", 0.5034, 0.1496, 0.5801], ["O", 0.2951, 0.0478, 0.6693], ["Hf", 0.2441, 0.3305, 0.5897], ["Hf", 0.6283, 0.0201, 0.5513], ["Hf", 0.7199, 0.0791, 0.7182], ["O", 0.9837, 0.0134, 0.3174], ["O", 0.5261, 0.3454, 0.2388], ["O", 0.2814, 0.0548, 0.3091], ["O", 0.4412, 0.893, 0.5981], ["O", 0.7174, 0.9233, 0.2481], ["Hf", 0.0652, 0.952, 0.6761], ["O", 0.3562, 0.276, 0.5284], ["Hf", 0.8755, 0.9564, 0.3893], ["Hf", 0.4495, 0.3942, 0.4501], ["O", 0.4157, 0.6874, 0.3797], ["Hf", 0.6565, 0.1272, 0.4064], ["O", 0.8755, 0.757, 0.6751], ["N", 0.4468, 0.6229, 0.2688], ["O", 0.2055, 0.9567, 0.52], ["O", 0.6207, 0.3923, 0.4871], ["O", 0.7708, 0.4012, 0.5744], ["Hf", 0.6442, 0.3686, 0.3053], ["Hf", 0.3166, 0.9734, 0.5928], ["O", 0.0796, 0.3317, 0.6381], ["O", 0.5285, 0.7914, 0.5193], ["O", 0.2327, 0.3305, 0.3188], ["N", 0.8938, 0.0221, 0.6928], ["Hf", 0.9298, 0.0247, 0.7901], ["O", 0.7972, 0.0946, 0.7963], ["O", 0.361, 0.2372, 0.7585], ["O", 0.8119, 0.5633, 0.3257], ["Hf", 0.4896, 0.4348, 0.7153], ["O", 0.1386, 0.5025, 0.4002], ["O", 0.9024, 0.5981, 0.4266], ["O", 0.1223, 0.1134, 0.6209], ["Hf", 0.5735, 0.8113, 0.3063], ["O", 0.1035, 0.232, 0.7943], ["N", 0.112, 0.7486, 0.8746], ["Hf", 0.5922, 0.5055, 0.849], ["Hf", 0.2464, 0.1836, 0.8332], ["O", 0.5608, 0.4373, 0.3728], ["O", 0.1461, 0.7515, 0.3733], ["N", 0.5288, 0.6274, 0.6777], ["O", 0.4469, 0.8903, 0.2959], ["O", 0.9804, 0.389, 0.5261], ["O", 0.5675, 0.6086, 0.4603], ["O", 0.2428, 0.7223, 0.4844], ["O", 0.7746, 0.1409, 0.6148], ["Hf", 0.1791, 0.1396, 0.3421], ["Hf", 0.9151, 0.0504, 0.5941], ["Hf", 0.3156, 0.8245, 0.8466], ["O", 0.58, 0.1419, 0.7258], ["Hf", 0.8277, 0.4283, 0.4849], ["Hf", 0.0998, 0.7729, 0.4599], ["O", 0.307, 0.2019, 0.4177], ["O", 0.9715, 0.6435, 0.5267], ["O", 0.1194, 0.5435, 0.2893], ["Hf", 0.0476, 0.3331, 0.4514], ["O", 0.7916, 0.9988, 0.5181], ["N", 0.8672, 0.3332, 0.4127], ["O", 0.5834, 0.8677, 0.729], ["O", 0.3373, 0.5352, 0.5665], ["O", 0.1022, 0.9742, 0.7606], ["O", 0.405, 0.3405, 0.8732], ["O", 0.5818, 0.19, 0.3426], ["O", 0.6794, 0.8592, 0.6117], ["O", 0.9543, 0.6397, 0.7637], ["O", 0.6791, 0.1697, 0.4936], ["O", 0.3354, 0.0548, 0.8402], ["O", 0.4084, 0.3447, 0.6345], ["O", 0.8709, 0.3062, 0.7127], ["Hf", 0.0935, 0.3508, 0.7299], ["N", 0.2959, 0.8446, 0.7585], ["H", 0.8141, 0.9474, 0.2521], ["H", 0.4387, 0.2637, 0.2278], ["H", 0.4669, 0.5786, 0.234], ["H", 0.8437, 0.2947, 0.2722], ["H", 0.0044, 0.0008, 0.9045], ["H", 0.5878, 0.9945, 0.8826], ["H", 0.0715, 0.6517, 0.8933], ["H", 0.4221, 0.0845, 0.8635]]}, "structure_after_r2scan": {"lattice_angstrom": [[11.0, 0.0, 0.0], [-5.5, 9.526, 0.0], [0.0, 0.0, 22.821]], "sites_fractional": [["Mo", 0.1379, 0.641, 0.0615], ["S", 0.8051, 0.3079, 0.9935], ["S", 0.8036, 0.307, 0.1306], ["Mo", 0.3045, 0.9738, 0.0617], ["S", 0.9696, 0.64, 0.9942], ["S", 0.9715, 0.6406, 0.1306], ["Mo", 0.1377, 0.1407, 0.0637], ["S", 0.8067, 0.8098, 0.9931], ["S", 0.8042, 0.8074, 0.1301], ["Mo", 0.3042, 0.4741, 0.062], ["S", 0.9725, 0.1418, 0.9943], ["S", 0.9698, 0.1408, 0.1312], ["Mo", 0.472, 0.8082, 0.0602], ["S", 0.1375, 0.4737, 0.9933], ["S", 0.1384, 0.4754, 0.1306], ["Mo", 0.4702, 0.308, 0.0632], ["S", 0.1387, 0.9757, 0.9941], ["S", 0.1384, 0.9729, 0.1311], ["Mo", 0.6392, 0.6418, 0.0606], ["S", 0.3022, 0.3058, 0.9953], ["S", 0.3043, 0.3088, 0.1321], ["Mo", 0.8044, 0.9746, 0.062], ["S", 0.4711, 0.6393, 0.9921], ["S", 0.4731, 0.6425, 0.1283], ["Mo", 0.6378, 0.1407, 0.0615], ["S", 0.3043, 0.8077, 0.9924], ["S", 0.3061, 0.8072, 0.1296], ["Mo", 0.8041, 0.474, 0.0621], ["S", 0.4707, 0.1436, 0.9943], ["S", 0.4706, 0.139, 0.1301], ["Mo", 0.9716, 0.8076, 0.0621], ["S", 0.6353, 0.4714, 0.9933], ["S", 0.639, 0.4774, 0.13], ["Mo", 0.9714, 0.3082, 0.0624], ["S", 0.6396, 0.9755, 0.9923], ["S", 0.6361, 0.9733, 0.1296], ["O", 0.7958, 0.8027, 0.7761], ["O", 0.456, 0.5376, 0.7897], ["Hf", 0.7552, 0.6381, 0.3892], ["O", 0.8049, 0.3106, 0.3045], ["O", 0.7538, 0.0094, 0.3826], ["Hf", 0.3983, 0.6831, 0.7499], ["O", 0.7638, 0.7908, 0.3432], ["Hf", 0.3692, 0.0536, 0.7335], ["O", 0.1103, 0.985, 0.4151], ["O", 0.8738, 0.8081, 0.4503], ["Hf", 0.5465, 0.3183, 0.5672], ["O", 0.1609, 0.5319, 0.7533], ["Hf", 0.9699, 0.4959, 0.3514], ["O", 0.9134, 0.8816, 0.5708], ["O", 0.3932, 0.7352, 0.8336], ["Hf", 0.3929, 0.9941, 0.3702], ["O", 0.0932, 0.2317, 0.5279], ["O", 0.3113, 0.4835, 0.4579], ["Hf", 0.2941, 0.5567, 0.3268], ["O", 0.2667, 0.3786, 0.6916], ["Hf", 0.1851, 0.1359, 0.4827], ["O", 0.6771, 0.4698, 0.6706], ["O", 0.6794, 0.6047, 0.5675], ["O", 0.2947, 0.6778, 0.6656], ["O", 0.1025, 0.7859, 0.6292], ["Hf", 0.7152, 0.7893, 0.6916], ["O", 0.0632, 0.1853, 0.419], ["O", 0.4906, 0.0142, 0.8818], ["Hf", 0.8602, 0.6268, 0.6055], ["Hf", 0.7213, 0.7761, 0.521], ["Hf", 0.4488, 0.6996, 0.6105], ["N", 0.9434, 0.5209, 0.658], ["Hf", 0.1258, 0.6735, 0.7032], ["N", 0.0198, 0.974, 0.8553], ["O", 0.5144, 0.9805, 0.4501], ["Hf", 0.3493, 0.696, 0.4587], ["O", 0.7527, 0.6227, 0.8725], ["O", 0.6248, 0.4225, 0.7803], ["Hf", 0.793, 0.4397, 0.7288], ["Hf", 0.9255, 0.7469, 0.8313], ["Hf", 0.9016, 0.3493, 0.611], ["O", 0.4766, 0.116, 0.5594], ["O", 0.2853, 0.0232, 0.6548], ["Hf", 0.2457, 0.326, 0.6028], ["Hf", 0.6062, 0.0129, 0.5364], ["Hf", 0.7108, 0.0762, 0.7123], ["O", 0.0169, 0.0427, 0.3147], ["O", 0.5343, 0.3097, 0.2413], ["O", 0.3255, 0.0926, 0.317], ["O", 0.4552, 0.8936, 0.5978], ["O", 0.7436, 0.9678, 0.2557], ["Hf", 0.0633, 0.9437, 0.6646], ["O", 0.3646, 0.2996, 0.5255], ["Hf", 0.9143, 0.9723, 0.3874], ["Hf", 0.4667, 0.4295, 0.4498], ["O", 0.4386, 0.7202, 0.3819], ["Hf", 0.7092, 0.1498, 0.4137], ["O", 0.8735, 0.7545, 0.672], ["N", 0.4619, 0.6659, 0.2726], ["O", 0.1865, 0.9711, 0.5204], ["O", 0.6267, 0.3994, 0.4822], ["O", 0.7598, 0.4008, 0.5746], ["Hf", 0.6314, 0.3478, 0.3151], ["Hf", 0.2905, 0.9173, 0.5808], ["O", 0.0448, 0.2966, 0.6336], ["O", 0.5169, 0.7691, 0.5167], ["O", 0.2671, 0.3673, 0.3238], ["N", 0.8785, 0.0168, 0.6893], ["Hf", 0.917, 0.0147, 0.7837], ["O", 0.7781, 0.0755, 0.7928], ["O", 0.3545, 0.2301, 0.7511], ["O", 0.8086, 0.5361, 0.3224], ["Hf", 0.482, 0.4279, 0.71], ["O", 0.1564, 0.5465, 0.4088], ["O", 0.9265, 0.6071, 0.4182], ["O", 0.1132, 0.1096, 0.6155], ["Hf", 0.6044, 0.8459, 0.3141], ["O", 0.0924, 0.2238, 0.7897], ["N", 0.091, 0.7332, 0.8712], ["Hf", 0.5542, 0.4842, 0.8457], ["Hf", 0.2303, 0.1592, 0.8236], ["O", 0.5673, 0.4539, 0.3696], ["O", 0.2256, 0.8189, 0.4011], ["N", 0.5142, 0.6233, 0.6823], ["O", 0.4992, 0.9516, 0.3175], ["O", 0.9927, 0.413, 0.5294], ["O", 0.6155, 0.6354, 0.4507], ["O", 0.2386, 0.7655, 0.512], ["O", 0.7533, 0.1316, 0.613], ["Hf", 0.2092, 0.1713, 0.3434], ["Hf", 0.9033, 0.0547, 0.5944], ["Hf", 0.2923, 0.8378, 0.8408], ["O", 0.5751, 0.1489, 0.7231], ["Hf", 0.8377, 0.4401, 0.487], ["Hf", 0.0845, 0.7981, 0.463], ["O", 0.3298, 0.2318, 0.419], ["O", 0.9465, 0.6421, 0.5251], ["O", 0.1192, 0.5401, 0.2948], ["Hf", 0.081, 0.3632, 0.46], ["O", 0.7826, 0.9983, 0.5147], ["N", 0.8988, 0.3439, 0.4175], ["O", 0.5737, 0.8679, 0.7224], ["O", 0.3194, 0.5191, 0.5743], ["O", 0.0998, 0.9861, 0.7483], ["O", 0.386, 0.3073, 0.871], ["O", 0.5754, 0.2, 0.377], ["O", 0.676, 0.8445, 0.6078], ["O", 0.9383, 0.6194, 0.765], ["O", 0.7201, 0.2084, 0.4979], ["O", 0.3156, 0.0362, 0.8237], ["O", 0.4246, 0.3226, 0.6314], ["O", 0.8659, 0.2959, 0.7153], ["Hf", 0.085, 0.339, 0.7247], ["N", 0.2842, 0.8359, 0.7522], ["H", 0.841, 0.9922, 0.2554], ["H", 0.447, 0.2234, 0.2357], ["H", 0.4763, 0.6245, 0.2351], ["H", 0.8137, 0.2447, 0.2791], ["H", 0.9947, 0.9817, 0.8977], ["H", 0.5816, 0.0337, 0.8641], ["H", 0.057, 0.633, 0.8856], ["H", 0.4627, 0.0818, 0.8642]]}, "definitions": "The barrier for holes is the channel's valence edge less the insulator's, and that for electrons is the insulator's conduction edge less the channel's. By our own rule, the glass's valence edge passes over one filled level for every 20 anions, which in oxides usually puts it 0.2 to 0.7 eV under the highest, and with nitrogen can put it further. Its conduction edge passes over up to as many empty levels that are spread over fewer than ten atoms.", "run_times": ["r²SCAN and HSE06 on the channel in our DFT code, 2 runs (3 to 12 atoms): 8 to 30 s each on 16 vCPUs (AMD EPYC, Intel Xeon).", "melt, quench and vibrations of the glass with PET-MAD, 6 runs (99 atoms): 1,754 to 2,446 s each on 4 vCPUs (AMD EPYC).", "r²SCAN relaxation of the glass in our DFT code, 6 runs (99 atoms): 129 to 827 s each on 16 vCPUs (AMD EPYC, Intel Xeon).", "levels of the glass in our DFT code, once with HSE06 and twice with dielectric-dependent PBE0, 6 runs (99 atoms): 423 to 873 s each on 16 vCPUs (AMD EPYC, Intel Xeon).", "melt and quench of the film with PET-MAD, 16 runs (122 atoms): 1,343 to 2,650 s each on 4 vCPUs (AMD EPYC).", "relaxation of the sheet on the film with PET-MAD and D3, 16 runs (158 atoms): 455 to 1,662 s each on 4 vCPUs (AMD EPYC).", "r²SCAN+rVV10 relaxation of the stack in our DFT code, 16 runs (158 atoms): 114 to 162 s each on 16 vCPUs (AMD EPYC)."]}